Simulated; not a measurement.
{"material": "monolayer Sb₂Te₃ on Sb(01-12)", "family": "contacts to monolayer semiconductors", "design": {"channel": "Sb2Te3", "contact": "Sb", "face": "(01-12)"}, "system": "monolayer Sb₂Te₃ on Sb(01-12)", "channel": "Sb₂Te₃", "contact": "Sb", "contact_structure": "arsenic type", "contact_face": "(01-12)", "method": "One unstrained sheet on a slab of the contact, relaxed in r²SCAN+rVV10 by our DFT code, with 0.1 eV of Gaussian smearing, from a structure that the learned potential PET-MAD had chosen and relaxed. The Fermi level and the electrostatic potential are from r²SCAN+rVV10 single points in our DFT code. The work of separation is from r²SCAN+rVV10 single points on the whole and its two parts, in our DFT code. The free sheet's HSE06 band edges, from our DFT code, with corrections for spin–orbit coupling and the k-mesh from r²SCAN+rVV10 in VASP 6.6.1 (our patched build), are placed by the electrostatic potential at the sheet's innermost atoms. The values are the cells' weighted mean.", "check_against_measurements": {"summary": "Against published spectra of 18 monolayers on clean conductors (such as those of Bruix et al.), hole barriers were 0.20 eV off (root mean square, and 0.64 at worst), and the change from one channel to another 0.13 eV off, while three monolayer transistors' electron barriers (Xing et al. and Liu et al.) were 0.16 to 0.63 eV under the calculated ones. The change from one contact to another is much less sure: in those spectra it was 0.23 eV off, no better than predicting no change (0.20), and in devices, mostly of thicker flakes that were calculated as one sheet, it was 0.34 eV off against 0.42, a gain that rests on one laboratory's series, with only 5 of 14 large calculated changes measured at half their size or more. One more measured contact gave no result, as its relaxation didn't settle. A later comparison, with one spectrum each of MoSSe, WSSe, PtTe₂, phosphorene, arsenene and PbI₂ (such as that of Sakano et al.), was worse: their hole barriers were 0.38 eV off (0.73 for phosphorene), and a change of channel 0.41 eV, against 0.73 for predicting none. Beyond those, only the dichalcogenides of Mo and W, PtSe₂, InSe and GaSe were compared. The other properties, the metallic compounds and most of the other contacts weren't.", "properties": {"electron barrier": {"bar": "missed, with an error of 0.23 eV in a change of contact in spectra, against 0.20 for predicting no change, though it met the bar in devices and, over all the spectra, for a change of channel", "least_change_taken_as_resolved": "0.45 eV"}, "hole barrier": {"bar": "missed, with an error of 0.23 eV in a change of contact in spectra, against 0.20 for predicting no change, though it met the bar in devices and, over all the spectra, for a change of channel", "least_change_taken_as_resolved": "0.45 eV"}}, "failed": {"a barrier's change between two contacts, against spectra": "an error in a change of 0.23 eV, against a bar of 0.40 and 0.20 for predicting no change, though it beat that against devices"}}, "limits": "This is an ideal, clean and static contact to an undoped sheet, unlike a metal that is evaporated straight onto one. The free sheet's edges are moved rigidly, which leaves out the contact's screening of the gap and the mixing of their states. Barriers read from transistors can be far lower. Only pure Fe, Co and Ni have spin, and no charge density wave is looked for, though a contact's free top layer can relax into one. The sheet can shift one thin slab's work function by up to about 0.3 eV.", "caution": "Some of these results are doubtful; see the notes after them.", "definitions": "The electron barrier is the sheet's conduction edge less the Fermi level, and the hole barrier the Fermi level less its valence edge. The spacing is between the two facing planes of atoms. The work of separation parts the two without letting either relax.", "free_sheet": {"structure": "quintuple layer", "lattice_A": [4.263, 4.263], "ionisation_energy_eV": 5.16, "electron_affinity_eV": 4.426}, "values": {"electron_barrier_eV": -0.159, "hole_barrier_eV": 0.893, "work_function_of_slab_underside_eV": 4.228, "vacuum_level_change_on_adding_sheet_eV": 0.066, "rigid_work_of_separation_J_per_m2": 0.364, "spacing_between_outer_planes_A": 3.347}, "cells": [{"contact_thickness": "8 planes", "contact_strains": [-0.0148, -0.0222], "area_A2": 94.44, "weight": 0.5, "values": {"electron_barrier_eV": -0.235, "hole_barrier_eV": 0.969, "work_function_of_slab_underside_eV": 4.144, "vacuum_level_change_on_adding_sheet_eV": 0.069, "rigid_work_of_separation_J_per_m2": 0.347, "spacing_between_outer_planes_A": 3.354}, "largest_force_eV_per_A": 0.012, "structure_from_learned_potential": {"cell_A": [[4.263, 0.0, 0.0], [0.0, 22.153, 0.0], [0.0, 0.0, 33.982]], "symbols": ["Sb", "Sb", "Te", "Te", "Te", "Sb", "Sb", "Te", "Te", "Te", "Sb", "Sb", "Te", "Te", "Te", "Sb", "Sb", "Te", "Te", "Te", "Sb", "Sb", "Te", "Te", "Te", "Sb", "Sb", "Te", "Te", "Te", "Sb", "Sb", "Sb", "Sb", "Sb", "Sb", "Sb", "Sb", "Sb", "Sb", "Sb", "Sb", "Sb", "Sb", "Sb", "Sb", "Sb", "Sb", "Sb", "Sb", "Sb", "Sb", "Sb", "Sb", "Sb", "Sb", "Sb", "Sb", "Sb", "Sb", "Sb", "Sb", "Sb", "Sb", "Sb", "Sb", "Sb", "Sb", "Sb", "Sb"], "positions_A": [[2.3, 20.73, 21.279], [2.295, 23.181, 25.26], [4.429, 21.954, 23.269], [2.294, 20.727, 26.975], [2.295, 23.174, 19.542], [4.43, 24.398, 21.271], [4.427, 26.865, 25.264], [6.557, 25.642, 23.261], [4.427, 24.416, 26.969], [4.432, 26.885, 19.595], [2.302, 28.12, 21.31], [2.294, 30.568, 25.282], [4.428, 29.346, 23.274], [2.293, 28.105, 26.972], [2.298, 30.578, 19.572], [4.432, 31.796, 21.296], [4.427, 34.266, 25.274], [6.559, 33.035, 23.263], [4.426, 31.804, 26.982], [4.43, 34.246, 19.559], [2.299, 35.476, 21.282], [2.295, 37.958, 25.26], [4.427, 36.726, 23.261], [2.295, 35.496, 26.976], [2.297, 37.961, 19.584], [4.432, 39.197, 21.292], [4.426, 41.648, 25.271], [6.558, 40.422, 23.266], [4.426, 39.185, 26.972], [4.432, 41.667, 19.56], [0.008, 17.912, 16.154], [0.007, 13.498, 16.157], [0.007, 9.051, 16.151], [0.008, 4.644, 16.13], [0.009, 0.193, 16.161], [2.14, 2.704, 16.161], [2.141, 20.41, 16.159], [2.14, 15.972, 16.134], [2.139, 11.559, 16.162], [2.138, 7.115, 16.156], [2.132, 15.702, 13.264], [2.132, 11.271, 13.264], [2.132, 6.84, 13.264], [2.132, 2.41, 13.264], [2.132, 20.132, 13.264], [0.0, 0.504, 13.251], [0.0, 18.226, 13.251], [0.0, 13.796, 13.251], [0.0, 9.365, 13.251], [0.0, 4.934, 13.251], [0.0, 13.681, 9.884], [0.0, 9.25, 9.884], [0.0, 4.82, 9.884], [0.0, 0.389, 9.884], [0.0, 18.112, 9.884], [2.132, 20.636, 9.884], [2.132, 16.206, 9.884], [2.132, 11.775, 9.884], [2.132, 7.344, 9.884], [2.132, 2.914, 9.884], [2.132, 11.66, 7.012], [2.132, 7.23, 7.012], [2.132, 2.799, 7.012], [2.132, 20.522, 7.012], [2.132, 16.091, 7.012], [0.0, 18.615, 7.0], [0.0, 14.185, 7.0], [0.0, 9.754, 7.0], [0.0, 5.324, 7.0], [0.0, 0.893, 7.0]]}, "structure_after_dft": {"cell_A": [[4.263, 0.0, 0.0], [0.0, 22.153, 0.0], [0.0, 0.0, 33.982]], "symbols": ["Sb", "Sb", "Te", "Te", "Te", "Sb", "Sb", "Te", "Te", "Te", "Sb", "Sb", "Te", "Te", "Te", "Sb", "Sb", "Te", "Te", "Te", "Sb", "Sb", "Te", "Te", "Te", "Sb", "Sb", "Te", "Te", "Te", "Sb", "Sb", "Sb", "Sb", "Sb", "Sb", "Sb", "Sb", "Sb", "Sb", "Sb", "Sb", "Sb", "Sb", "Sb", "Sb", "Sb", "Sb", "Sb", "Sb", "Sb", "Sb", "Sb", "Sb", "Sb", "Sb", "Sb", "Sb", "Sb", "Sb", "Sb", "Sb", "Sb", "Sb", "Sb", "Sb", "Sb", "Sb", "Sb", "Sb"], "positions_A": [[2.306, 20.711, 21.249], [2.307, 23.182, 25.216], [4.439, 21.95, 23.234], [2.309, 20.765, 26.97], [2.306, 23.13, 19.53], [4.44, 24.397, 21.255], [4.44, 26.856, 25.254], [6.569, 25.641, 23.214], [4.439, 24.403, 26.923], [4.439, 26.905, 19.548], [2.31, 28.137, 21.27], [2.308, 30.562, 25.284], [4.44, 29.343, 23.27], [2.306, 28.056, 26.95], [2.31, 30.646, 19.621], [4.439, 31.83, 21.364], [4.438, 34.259, 25.351], [6.571, 33.032, 23.354], [4.44, 31.757, 27.002], [4.435, 34.295, 19.625], [2.309, 35.489, 21.352], [2.31, 37.967, 25.312], [4.438, 36.717, 23.353], [2.307, 35.498, 27.03], [2.317, 37.942, 19.677], [4.442, 39.185, 21.384], [4.439, 41.652, 25.307], [6.575, 40.419, 23.33], [4.44, 39.22, 27.008], [4.436, 41.59, 19.569], [-0.002, 17.914, 16.003], [0.001, 13.473, 16.01], [-0.001, 9.037, 16.007], [0.0, 4.623, 15.986], [0.002, 0.189, 16.016], [2.132, 2.722, 16.244], [2.134, 20.442, 16.257], [2.128, 16.008, 16.211], [2.134, 11.573, 16.252], [2.13, 7.131, 16.238], [2.132, 15.702, 13.327], [2.132, 11.271, 13.327], [2.132, 6.84, 13.327], [2.132, 2.41, 13.327], [2.132, 20.132, 13.327], [0.0, 0.504, 13.091], [0.0, 18.226, 13.091], [0.0, 13.796, 13.091], [0.0, 9.365, 13.091], [0.0, 4.934, 13.091], [0.0, 13.681, 9.796], [0.0, 9.25, 9.796], [0.0, 4.82, 9.796], [0.0, 0.389, 9.796], [0.0, 18.112, 9.796], [2.132, 20.636, 10.039], [2.132, 16.206, 10.039], [2.132, 11.775, 10.039], [2.132, 7.344, 10.039], [2.132, 2.914, 10.039], [2.132, 11.66, 7.158], [2.132, 7.23, 7.158], [2.132, 2.799, 7.158], [2.132, 20.522, 7.158], [2.132, 16.091, 7.158], [0.0, 18.615, 6.856], [0.0, 14.185, 6.856], [0.0, 9.754, 6.856], [0.0, 5.324, 6.856], [0.0, 0.893, 6.856]]}}, {"contact_thickness": "10 planes", "contact_strains": [-0.0148, -0.0222], "area_A2": 94.44, "weight": 0.5, "values": {"electron_barrier_eV": -0.083, "hole_barrier_eV": 0.817, "work_function_of_slab_underside_eV": 4.311, "vacuum_level_change_on_adding_sheet_eV": 0.063, "rigid_work_of_separation_J_per_m2": 0.38, "spacing_between_outer_planes_A": 3.339}, "largest_force_eV_per_A": 0.034, "structure_from_learned_potential": {"cell_A": [[4.263, 0.0, 0.0], [0.0, 22.153, 0.0], [0.0, 0.0, 37.085]], "symbols": ["Sb", "Sb", "Te", "Te", "Te", "Sb", "Sb", "Te", "Te", "Te", "Sb", "Sb", "Te", "Te", "Te", "Sb", "Sb", "Te", "Te", "Te", "Sb", "Sb", "Te", "Te", "Te", "Sb", "Sb", "Te", "Te", "Te", "Sb", "Sb", "Sb", "Sb", "Sb", "Sb", "Sb", "Sb", "Sb", "Sb", "Sb", "Sb", "Sb", "Sb", "Sb", "Sb", "Sb", "Sb", "Sb", "Sb", "Sb", "Sb", "Sb", "Sb", "Sb", "Sb", "Sb", "Sb", "Sb", "Sb", "Sb", "Sb", "Sb", "Sb", "Sb", "Sb", "Sb", "Sb", "Sb", "Sb", "Sb", "Sb", "Sb", "Sb", "Sb", "Sb", "Sb", "Sb", "Sb", "Sb"], "positions_A": [[2.292, 20.742, 24.366], [2.286, 23.203, 28.348], [4.422, 21.977, 26.348], [2.285, 20.746, 30.068], [2.287, 23.204, 22.618], [4.421, 24.414, 24.349], [4.418, 26.882, 28.355], [6.548, 25.66, 26.358], [4.419, 24.43, 30.06], [4.42, 26.922, 22.677], [2.294, 28.148, 24.41], [2.284, 30.587, 28.388], [4.418, 29.364, 26.377], [2.283, 28.116, 30.07], [2.291, 30.611, 22.679], [4.424, 31.815, 24.405], [4.418, 34.288, 28.367], [6.551, 33.05, 26.382], [4.417, 31.821, 30.085], [4.421, 34.264, 22.657], [2.291, 35.49, 24.382], [2.286, 37.974, 28.356], [4.418, 36.742, 26.365], [2.286, 35.525, 30.072], [2.289, 37.965, 22.683], [4.425, 39.218, 24.381], [4.418, 41.668, 28.366], [6.55, 40.449, 26.354], [4.417, 39.212, 30.065], [4.425, 41.667, 22.639], [0.004, 17.898, 19.349], [0.004, 13.479, 19.358], [0.006, 9.026, 19.349], [0.003, 4.598, 19.326], [0.008, 0.157, 19.387], [2.137, 2.673, 19.264], [2.14, 20.402, 19.254], [2.136, 15.979, 19.237], [2.138, 11.555, 19.258], [2.137, 7.108, 19.249], [2.132, 15.702, 16.315], [2.132, 11.271, 16.315], [2.132, 6.84, 16.315], [2.132, 2.41, 16.315], [2.132, 20.132, 16.315], [0.0, 0.504, 16.349], [0.0, 18.226, 16.349], [0.0, 13.796, 16.349], [0.0, 9.365, 16.349], [0.0, 4.934, 16.349], [0.0, 13.681, 13.223], [0.0, 9.25, 13.223], [0.0, 4.82, 13.223], [0.0, 0.389, 13.223], [0.0, 18.112, 13.223], [2.132, 20.636, 13.128], [2.132, 16.206, 13.128], [2.132, 11.775, 13.128], [2.132, 7.344, 13.128], [2.132, 2.914, 13.128], [2.132, 11.66, 9.988], [2.132, 7.23, 9.988], [2.132, 2.799, 9.988], [2.132, 20.522, 9.988], [2.132, 16.091, 9.988], [0.0, 18.615, 10.015], [0.0, 14.185, 10.015], [0.0, 9.754, 10.015], [0.0, 5.324, 10.015], [0.0, 0.893, 10.015], [0.0, 9.64, 7.088], [0.0, 5.209, 7.088], [0.0, 0.779, 7.088], [0.0, 18.501, 7.088], [0.0, 14.07, 7.088], [2.132, 16.595, 7.0], [2.132, 12.164, 7.0], [2.132, 7.734, 7.0], [2.132, 3.303, 7.0], [2.132, 21.025, 7.0]]}, "structure_after_dft": {"cell_A": [[4.263, 0.0, 0.0], [0.0, 22.153, 0.0], [0.0, 0.0, 37.085]], "symbols": ["Sb", "Sb", "Te", "Te", "Te", "Sb", "Sb", "Te", "Te", "Te", "Sb", "Sb", "Te", "Te", "Te", "Sb", "Sb", "Te", "Te", "Te", "Sb", "Sb", "Te", "Te", "Te", "Sb", "Sb", "Te", "Te", "Te", "Sb", "Sb", "Sb", "Sb", "Sb", "Sb", "Sb", "Sb", "Sb", "Sb", "Sb", "Sb", "Sb", "Sb", "Sb", "Sb", "Sb", "Sb", "Sb", "Sb", "Sb", "Sb", "Sb", "Sb", "Sb", "Sb", "Sb", "Sb", "Sb", "Sb", "Sb", "Sb", "Sb", "Sb", "Sb", "Sb", "Sb", "Sb", "Sb", "Sb", "Sb", "Sb", "Sb", "Sb", "Sb", "Sb", "Sb", "Sb", "Sb", "Sb"], "positions_A": [[2.289, 20.755, 24.331], [2.288, 23.196, 28.322], [4.425, 21.982, 26.323], [2.292, 20.734, 30.021], [2.287, 23.218, 22.61], [4.424, 24.437, 24.346], [4.424, 26.883, 28.37], [6.55, 25.666, 26.358], [4.423, 24.407, 30.037], [4.425, 26.949, 22.691], [2.291, 28.161, 24.435], [2.288, 30.589, 28.413], [4.424, 29.371, 26.414], [2.288, 28.099, 30.08], [2.288, 30.617, 22.704], [4.422, 31.825, 24.422], [4.422, 34.282, 28.385], [6.551, 33.046, 26.417], [4.423, 31.828, 30.103], [4.421, 34.248, 22.664], [2.292, 35.481, 24.381], [2.29, 37.968, 28.334], [4.421, 36.728, 26.359], [2.288, 35.54, 30.07], [2.295, 37.937, 22.66], [4.426, 39.203, 24.362], [4.423, 41.659, 28.327], [6.556, 40.432, 26.329], [4.421, 39.219, 30.025], [4.425, 41.659, 22.621], [-0.004, 17.896, 19.316], [-0.003, 13.476, 19.321], [0.001, 9.03, 19.332], [-0.005, 4.601, 19.281], [0.001, 0.168, 19.349], [2.128, 2.697, 19.24], [2.133, 20.426, 19.244], [2.126, 15.998, 19.208], [2.131, 11.576, 19.24], [2.131, 7.135, 19.236], [2.132, 15.702, 16.311], [2.132, 11.271, 16.311], [2.132, 6.84, 16.311], [2.132, 2.41, 16.311], [2.132, 20.132, 16.311], [0.0, 0.504, 16.34], [0.0, 18.226, 16.34], [0.0, 13.796, 16.34], [0.0, 9.365, 16.34], [0.0, 4.934, 16.34], [0.0, 13.681, 13.22], [0.0, 9.25, 13.22], [0.0, 4.82, 13.22], [0.0, 0.389, 13.22], [0.0, 18.112, 13.22], [2.132, 20.636, 13.107], [2.132, 16.206, 13.107], [2.132, 11.775, 13.107], [2.132, 7.344, 13.107], [2.132, 2.914, 13.107], [2.132, 11.66, 9.999], [2.132, 7.23, 9.999], [2.132, 2.799, 9.999], [2.132, 20.522, 9.999], [2.132, 16.091, 9.999], [0.0, 18.615, 10.043], [0.0, 14.185, 10.043], [0.0, 9.754, 10.043], [0.0, 5.324, 10.043], [0.0, 0.893, 10.043], [0.0, 9.64, 7.132], [0.0, 5.209, 7.132], [0.0, 0.779, 7.132], [0.0, 18.501, 7.132], [0.0, 14.07, 7.132], [2.132, 16.595, 7.021], [2.132, 12.164, 7.021], [2.132, 7.734, 7.021], [2.132, 3.303, 7.021], [2.132, 21.025, 7.021]]}}], "notes_on_the_results": {"notes": ["in the first cell, the slab no longer has its crystal's structure, since two of its planes that were built 0.21 Å apart have changed places, and lie 0.24 Å apart", "in the second cell, the slab no longer has its crystal's structure, since two of its planes that were built 0.21 Å apart are now nearly level (0.04 Å apart)", "in the slab's own method the sheet's conduction edge lies at +0.07 eV from the Fermi level, so with 0.1 eV of smearing electrons enter that band and hold the Fermi level there; the electron barrier uses HSE06's edge with its spin–orbit shift, which lies at −0.23 eV from that one", "a negative electron barrier means that there is none, and its size is overstated, by up to 0.23 eV, since in the slab's own method, which has no spin–orbit coupling, that band begins to fill so much later"]}, "run_times": ["starting structure from the learned potential PET-MAD, 2 runs (70 to 80 atoms): 29 to 30 s each on 16 vCPUs (AMD EPYC).", "r²SCAN+rVV10 relaxation in our DFT code, 2 runs (70 to 80 atoms): 2,758 to 4,503 s each on 16 vCPUs (Intel Xeon).", "r²SCAN+rVV10 single point in our DFT code, 2 runs (70 to 80 atoms): 132 to 315 s each on 60 vCPUs (AMD EPYC).", "r²SCAN+rVV10 single points on the whole and its two parts in our DFT code, 2 runs (70 to 80 atoms): 423 to 580 s each on 16 vCPUs (AMD EPYC)."]}